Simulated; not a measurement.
{"formula": "ZrSnSe4", "space_group": "Imm2", "property": "Mössbauer parameters", "of": {"nucleus": "119Sn"}, "method": {"name": "r²SCAN+rVV10", "program": "dft", "known_error": "In our tests its isomer shifts missed 27 measured ones by 0.12 mm/s on average, and its splittings were typically a quarter off, and too large for tin(II)."}, "notes": ["The parameters are for atoms at rest. Velocities are for the γ ray of 23.87 keV. The splitting has the sign of eQVzz, for the excited level's tabulated quadrupole moment Q of −132 mb (Stone, IAEA, INDC(NDS)-0833, 2021).", "The isomer shift is against CaSnO₃ or SnO₂, from the density at the nucleus by a straight line that is fitted to the measured shifts of 27 sites. How well it ranks similar crystals hasn't been tested.", "Spin–orbit coupling is left out, which can move the gradients at and beside Sn. In our tests it moved some heavy elements' by next to nothing, and Bi's in Bi₂Se₃ by over half."], "caution": "The crystal's structure or ground state is in some doubt; see the notes after the results.", "values": {"sites": {"Sn": {"isomer_shift_mm_per_s": 3.3, "quadrupole_splitting_mm_per_s": 1.26, "Vzz_1e21_V_per_m2": -14.7, "asymmetry": 0.45, "Vzz_axis": "along c"}}}, "structure": {"cell": {"a": 3.801, "b": 5.611, "c": 14.906}, "sites": [["Zr", "2a", 0, 0, 0], ["Sn", "2a", 0, 0, 0.317], ["Se", "2b", 0, 0.5, 0.3698], ["Se", "2b", 0, 0.5, 0.946], ["Se", "4d", 0, 0.2901, 0.6108]], "relaxed_in": "r²SCAN+rVV10", "starting_structure": "a calculated one, made by putting other elements into a structure from the Materials Project or the Crystallography Open Database and relaxing it with the learned potential PET-OMat"}, "ground_state": {"method": "r²SCAN+rVV10", "program": "dft", "energy_above_hull_meV_per_atom": 58, "magnetic_order": "none"}, "notes_on_the_results": {"notes": ["By Löwdin's projections, Sn's valence shell holds 1.82 s and 1.83 p electrons, of which the p orbital along the axis of Vzz holds 0.74 electrons, and the two across it 0.55 each on average. These counts move charge from anions to cations, so they compare only between sites with like neighbours, and to about 0.03 electron. In our tests an imbalance of under 0.2 electron followed the gradient poorly. In a few test crystals an s electron was worth about +3.6 mm/s of shift, and a p electron −0.4.", "The remaining notes are on the crystal's structure and ground state.", "In r²SCAN+rVV10, a gap as narrow as this crystal's is often half the real one, or less."]}, "run_times": {"this_property": ["r²SCAN+rVV10 single point with electric field gradients (6 atoms, 240 k-points): 23 s on 4 vCPUs (AMD EPYC).", "r²SCAN+rVV10 single point (6 atoms, 240 k-points): 19 s on 4 vCPUs (AMD EPYC).", "Together these used 2.8 vCPU-minutes."]}}